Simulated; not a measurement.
{"material": "amorphous SiO₂/largely crystalline HfO₂ with an oxide layer of 50% B and 50% Ce", "family": "dipole layers between amorphous silica and largely crystalline hafnia", "design": {"dopant": "B", "codopant": "Ce", "share": 50}, "added_cations_1e14_per_cm2": {"B": 3.63, "Ce": 3.63}, "method": "Learned potentials made this structure. NEP89 quenched the two films, and PET-MAD relaxed them, and then, with every mass set to 25 u, melted the middle of the stack at 5000 K, held it at 3200 K for 4.5 ps, cooled it to 1400 K in 9 ps and then to 100 K, and relaxed it. r²SCAN at 500 eV (PAW, Γ point, dipole correction) then relaxed it for up to 12 steps, towards 0.12 eV/Å. Atoms tagged 0 stayed where the potentials put them, and those tagged 2 moved as one body. The undoped stacks' and crystalline oxides' values were calculated beforehand in the DFT code, with the same PAW files. A threshold shift is the vacuum step of a blank, which is the same stack with a layer of HfO₂, less this stack's.", "check_against_measurements": "This method missed its check: for six elements, differences between mean shifts were 0.32 V off, where 0.25 was allowed and predicting no change gives 0.44. That supports a large change's direction, and not its size. The other quantities are unchecked. No measured shift was compared for B. No measured shift was compared for Ce.", "limits": "There is no silicon channel, gate metal or fixed charge, and the layer was put at the interface by hand. The potentials have no explicit long-range electrostatics. PET-MAD's energies favour large dipoles more than r²SCAN's do, so it probably exaggerates differences between layers. The slab's free faces can set its gap. The melt's height is fixed by an assumed volume for each oxide, which the added thickness mostly repeats.", "note": "This is one small glass. Its step scatters from glass to glass by 0.6 to 1.2 V, depending on the layer, so only the mean of many is a prediction. A state's shares are as the DFT code divides it among the atoms, and another division would give other shares.", "zero_of_the_shifts": "The blank only adds HfO₂ to HfO₂, which should shift nothing, yet its vacuum step lies 0.26 ± 0.05 V from that of the stack with no layer, for an unknown cause. So the zero of these shifts is unsure by about that much, and those from the blank were mostly more negative than the measured ones.", "threshold_shift_of_all_cells_V": {"mean": -0.518, "standard_error": 0.064, "cells": 124, "mean_from_the_stack_with_no_layer": -0.257}, "r2SCAN": {"vacuum_step_hafnia_less_silica_eV": -1.18, "slab_gap_eV": 1.931, "highest_filled_state_shares": {"O": 0.91, "Si": 0.0, "Hf": 0.02, "B": 0.01, "Ce": 0.06}, "lowest_empty_state_shares": {"O": 0.03, "Si": 0.0, "Hf": 0.0, "B": 0.0, "Ce": 0.96}, "threshold_shift_V": 0.406, "largest_force_left_eV_per_angstrom": 0.653, "dopants": {"B": {"effective_coordination_number": 2.96, "oxygen_bond_angstrom": 1.377, "share_of_its_oxygens_on_Si": 0.08, "share_of_its_oxygens_on_Hf": 0.58}, "Ce": {"effective_coordination_number": 4.45, "oxygen_bond_angstrom": 2.192, "share_of_its_oxygens_on_Si": 0.24, "share_of_its_oxygens_on_Hf": 0.53}}, "Si_O_Si_bridges": 45, "oxygens_on_one_Si": 6, "O_O_bonds": 0}, "structure_from_the_learned_potentials": {"cell_angstrom": [10.5, 10.5, 29.0], "elements": "O O O O O O Si O O O O Si O Si O O O O O O Si Si O O O Si O O Si Si O O Si O O O Si Si O O O Si O Si O Si O O O O O Si Si Si O O Si Si O Si O Si O Si O O O Si O O O Si O O O Hf O O O Hf Hf Hf O O O Hf Hf O O O O O O O O O O O Hf O O Hf O Hf O Hf O O Hf Hf O O Hf O O Hf Hf Hf O O O O O Hf Hf Hf O O O O O O Hf O O O Hf Hf O O Hf Hf O O B B B B Ce O O Ce O O Ce O O O O O O O O Ce O O", "tags": "1000110101101101010001000110101111010011010010111001100011011011001000101211222212112122121222211111122121122121211221122221211112122112111222121111111111111111111111", "positions_angstrom": [[0.055, 5.357, 12.414], [0.661, 9.747, 8.099], [6.392, 0.08, 5.835], [7.056, 6.276, 7.724], [9.072, 1.086, 11.666], [6.558, 4.368, 9.491], [3.548, 4.322, 8.346], [0.703, 0.457, 12.977], [1.014, 5.761, 5.476], [2.234, 8.842, 10.328], [6.27, 7.231, 13.057], [2.032, 4.522, 5.775], [3.699, 6.962, 11.588], [6.384, 9.226, 9.866], [0.21, 8.219, 5.981], [8.532, 2.027, 9.352], [8.786, 9.761, 6.824], [3.577, 5.455, 9.472], [6.623, 9.384, 8.249], [3.448, 2.837, 8.994], [7.683, 5.137, 8.655], [5.667, 6.582, 14.427], [4.848, 4.446, 7.377], [6.923, 8.059, 5.899], [3.56, 4.6, 5.124], [10.328, 6.042, 9.422], [4.933, 4.48, 11.508], [0.083, 6.417, 7.888], [1.648, 10.048, 9.4], [8.781, 2.547, 7.849], [7.073, 7.908, 10.585], [2.425, 4.737, 11.796], [3.604, 8.604, 11.208], [3.677, 9.327, 12.631], [0.452, 0.403, 5.721], [0.584, 2.794, 11.74], [10.4, 6.648, 6.278], [6.131, 1.59, 6.402], [0.595, 4.679, 9.888], [8.84, 7.387, 12.417], [1.228, 3.154, 5.326], [0.886, 4.324, 11.458], [7.602, 1.926, 6.961], [0.953, 1.858, 6.288], [0.186, 7.177, 10.516], [5.069, 4.354, 5.77], [8.746, 5.818, 9.644], [4.827, 9.01, 10.214], [6.945, 2.659, 11.394], [2.431, 1.623, 6.897], [10.278, 2.245, 7.342], [0.191, 1.214, 11.672], [7.837, 1.459, 10.714], [3.51, 1.493, 8.089], [5.62, 2.829, 5.45], [5.017, 1.381, 7.555], [7.374, 6.977, 11.897], [6.461, 4.171, 11.098], [8.871, 6.285, 5.791], [3.698, 5.42, 11.074], [0.817, 0.593, 10.31], [7.275, 6.494, 6.133], [7.341, 5.343, 11.774], [10.369, 6.981, 12.115], [2.263, 4.556, 7.387], [8.531, 4.134, 7.717], [6.94, 0.132, 10.482], [10.399, 9.663, 6.654], [6.222, 5.468, 5.378], [3.064, 0.186, 8.898], [0.908, 7.767, 13.042], [7.186, 9.444, 6.714], [4.466, 3.661, 16.181], [4.087, 10.295, 23.864], [1.903, 9.772, 19.408], [9.249, 7.75, 19.696], [9.323, 2.648, 21.863], [7.583, 7.855, 23.819], [7.589, 10.298, 23.867], [5.834, 3.896, 23.447], [5.749, 2.072, 19.81], [7.586, 1.238, 22.342], [2.002, 7.441, 17.715], [7.672, 1.246, 20.216], [4.084, 2.602, 23.814], [0.724, 0.408, 18.308], [4.089, 6.482, 22.341], [9.336, 0.118, 22.053], [4.455, 7.55, 14.852], [4.083, 5.045, 23.872], [9.649, 9.694, 19.205], [2.329, 2.642, 21.861], [0.589, 5.042, 23.876], [9.331, 7.896, 21.861], [5.838, 0.119, 22.049], [1.527, 5.99, 15.742], [4.551, 8.874, 19.005], [6.433, 0.004, 14.655], [2.536, 2.873, 19.636], [7.678, 6.524, 20.296], [0.907, 3.673, 16.479], [5.838, 9.147, 23.439], [5.832, 2.646, 21.859], [2.406, 2.394, 16.026], [7.584, 5.047, 23.876], [9.129, 2.816, 19.649], [7.133, 3.454, 19.115], [0.579, 2.6, 23.817], [9.333, 3.897, 23.451], [5.863, 7.325, 19.614], [5.838, 5.366, 22.057], [5.787, 0.421, 18.557], [7.586, 6.485, 22.347], [4.026, 6.686, 20.253], [4.293, 10.025, 16.929], [2.34, 9.144, 23.439], [0.59, 6.479, 22.344], [7.864, 10.427, 18.467], [0.682, 9.3, 17.029], [2.345, 7.891, 21.855], [7.578, 2.604, 23.819], [4.093, 7.853, 23.812], [9.337, 5.37, 22.064], [2.456, 7.938, 19.667], [4.086, 1.233, 22.339], [0.69, 5.405, 17.576], [0.631, 6.986, 20.155], [9.502, 5.228, 15.805], [0.584, 1.877, 20.005], [0.594, 7.85, 23.811], [5.941, 6.115, 18.078], [2.337, 5.364, 22.054], [9.337, 9.149, 23.444], [2.373, 1.754, 17.996], [9.25, 1.512, 18.076], [0.587, 10.291, 23.87], [5.945, 4.248, 17.582], [8.64, 6.909, 16.086], [9.722, 4.185, 18.427], [2.334, 0.116, 22.05], [0.585, 1.232, 22.344], [2.335, 3.896, 23.447], [3.042, 0.969, 14.814], [5.838, 7.895, 21.855], [7.592, 0.101, 15.351], [1.673, 8.39, 16.746], [4.819, 9.927, 18.141], [4.105, 4.204, 14.965], [2.418, 6.54, 14.148], [9.577, 6.918, 17.878], [0.664, 1.207, 16.139], [9.328, 2.969, 16.135], [7.357, 3.402, 16.425], [3.935, 1.436, 20.325], [0.19, 9.944, 14.752], [6.82, 6.387, 15.506], [2.141, 8.534, 15.449], [9.432, 8.286, 14.999], [2.872, 3.877, 14.534], [8.708, 0.826, 14.954], [1.939, 4.6, 18.908], [4.562, 3.412, 18.867], [4.833, 5.16, 14.251], [4.344, 9.869, 14.716], [7.352, 8.633, 19.081], [7.704, 9.93, 16.581]]}, "structure_after_r2SCAN": {"cell_angstrom": [10.5, 10.5, 29.0], "elements": "O O O O O O Si O O O O Si O Si O O O O O O Si Si O O O Si O O Si Si O O Si O O O Si Si O O O Si O Si O Si O O O O O Si Si Si O O Si Si O Si O Si O Si O O O Si O O O Si O O O Hf O O O Hf Hf Hf O O O Hf Hf O O O O O O O O O O O Hf O O Hf O Hf O Hf O O Hf Hf O O Hf O O Hf Hf Hf O O O O O Hf Hf Hf O O O O O O Hf O O O Hf Hf O O Hf Hf O O B B B B Ce O O Ce O O Ce O O O O O O O O Ce O O", "tags": "1000110101101101010001000110101111010011010010111001100011011011001000101211222212112122121222211111122121122121211221122221211112122112111222121111111111111111111111", "positions_angstrom": [[-0.028, 5.242, 12.32], [0.661, 9.747, 8.099], [6.392, 0.08, 5.835], [7.056, 6.276, 7.724], [9.065, 1.065, 11.674], [6.552, 4.426, 9.537], [3.548, 4.322, 8.346], [0.778, 0.407, 12.91], [1.014, 5.761, 5.476], [2.263, 8.824, 10.296], [6.491, 7.712, 13.07], [2.032, 4.522, 5.775], [3.704, 6.951, 11.583], [6.412, 9.314, 9.871], [0.21, 8.219, 5.981], [8.558, 2.074, 9.372], [8.786, 9.761, 6.824], [3.616, 5.447, 9.481], [6.623, 9.384, 8.249], [3.448, 2.837, 8.994], [7.683, 5.137, 8.655], [5.931, 7.292, 14.526], [4.848, 4.446, 7.377], [6.923, 8.059, 5.899], [3.56, 4.6, 5.124], [10.332, 5.984, 9.404], [4.928, 4.486, 11.578], [0.083, 6.417, 7.888], [1.656, 10.027, 9.382], [8.781, 2.547, 7.849], [7.211, 8.06, 10.56], [2.398, 4.637, 11.685], [3.609, 8.591, 11.205], [3.598, 9.261, 12.672], [0.452, 0.403, 5.721], [0.576, 2.735, 11.733], [10.4, 6.648, 6.278], [6.131, 1.59, 6.402], [0.548, 4.576, 9.809], [8.958, 7.402, 12.42], [1.228, 3.154, 5.326], [0.866, 4.255, 11.381], [7.602, 1.926, 6.961], [0.953, 1.858, 6.288], [0.268, 7.086, 10.501], [5.069, 4.354, 5.77], [8.743, 5.819, 9.651], [4.876, 9.049, 10.291], [7.038, 2.786, 11.446], [2.431, 1.623, 6.897], [10.278, 2.245, 7.342], [0.19, 1.164, 11.634], [7.849, 1.543, 10.736], [3.51, 1.493, 8.089], [5.62, 2.829, 5.45], [5.017, 1.381, 7.555], [7.461, 7.162, 11.898], [6.468, 4.283, 11.151], [8.871, 6.285, 5.791], [3.68, 5.396, 11.096], [0.792, 0.563, 10.265], [7.275, 6.494, 6.133], [7.228, 5.548, 11.818], [10.437, 6.873, 12.096], [2.263, 4.556, 7.387], [8.531, 4.134, 7.717], [6.901, 0.26, 10.454], [10.399, 9.663, 6.654], [6.222, 5.468, 5.378], [3.064, 0.186, 8.898], [1.005, 7.599, 13.012], [7.186, 9.444, 6.714], [4.71, 4.486, 16.206], [4.407, 11.237, 23.871], [2.19, 10.658, 19.495], [9.574, 8.646, 19.674], [9.643, 3.591, 21.869], [7.903, 8.797, 23.825], [7.909, 11.24, 23.874], [6.154, 4.838, 23.453], [6.067, 2.986, 19.81], [7.906, 2.18, 22.348], [2.3, 8.384, 17.745], [7.979, 2.143, 20.207], [4.405, 3.544, 23.82], [1.028, 1.296, 18.436], [4.409, 7.424, 22.347], [9.656, 1.06, 22.06], [4.928, 8.438, 15.025], [4.404, 5.988, 23.879], [9.929, 10.605, 19.249], [2.649, 3.584, 21.868], [0.909, 5.984, 23.883], [9.651, 8.838, 21.868], [6.158, 1.061, 22.056], [2.05, 6.758, 15.866], [4.863, 9.798, 18.996], [6.624, 0.899, 14.682], [2.863, 3.764, 19.638], [7.997, 7.485, 20.301], [1.212, 4.502, 16.584], [6.159, 10.09, 23.446], [6.152, 3.588, 21.865], [2.652, 3.18, 16.007], [7.904, 5.989, 23.883], [9.423, 3.741, 19.653], [7.441, 4.372, 19.119], [0.899, 3.542, 23.824], [9.653, 4.839, 23.458], [6.191, 8.258, 19.6], [6.158, 6.309, 22.063], [6.097, 1.327, 18.535], [7.906, 7.428, 22.353], [4.362, 7.613, 20.257], [4.547, 10.951, 16.93], [2.66, 10.086, 23.446], [0.91, 7.422, 22.351], [8.17, 11.356, 18.462], [1.012, 10.266, 17.074], [2.665, 8.833, 21.861], [7.899, 3.546, 23.826], [4.413, 8.795, 23.819], [9.658, 6.312, 22.071], [2.773, 8.82, 19.693], [4.406, 2.175, 22.346], [1.074, 6.276, 17.608], [0.944, 7.885, 20.158], [9.848, 6.051, 15.757], [0.904, 2.769, 20.057], [0.915, 8.792, 23.818], [6.29, 6.987, 18.125], [2.658, 6.306, 22.061], [9.657, 10.091, 23.451], [2.63, 2.615, 18.008], [9.596, 2.428, 18.096], [0.907, 11.233, 23.876], [6.237, 5.134, 17.548], [8.86, 7.607, 16.16], [10.047, 5.114, 18.48], [2.654, 1.058, 22.057], [0.905, 2.174, 22.35], [2.655, 4.838, 23.453], [3.275, 1.721, 14.769], [6.159, 8.837, 21.861], [7.813, 1.124, 15.285], [1.955, 9.302, 16.766], [5.106, 10.856, 18.136], [4.284, 4.987, 15.0], [2.738, 7.442, 14.163], [9.929, 7.781, 17.867], [0.869, 2.131, 15.989], [9.641, 3.834, 16.09], [7.661, 4.186, 16.489], [4.258, 2.352, 20.329], [0.19, 10.791, 14.92], [7.049, 6.903, 15.594], [2.356, 9.371, 15.447], [9.565, 9.004, 15.062], [3.109, 4.561, 14.514], [8.89, 1.84, 14.78], [2.307, 5.518, 18.961], [4.87, 4.302, 18.851], [4.926, 6.008, 14.312], [4.558, 10.65, 14.75], [7.688, 9.496, 18.899], [8.102, 11.034, 16.525]]}, "run_times": ["melt and quench of 2 cells with the learned potential PET-MAD, 64 runs (166 atoms): 3,548 to 6,232 s each on 4 vCPUs (AMD EPYC, Intel Xeon).", "r²SCAN relaxation, 127 runs (166 atoms): 503 to 9,206 s each on 16 vCPUs (AMD EPYC, Intel Xeon).", "HSE06 single point, 4 runs (166 atoms): 653 to 1,732 s each on 16 vCPUs (AMD EPYC, Intel Xeon)."]}